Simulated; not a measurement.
{"formula": "HfFeP", "space_group": "P-62m", "property": "Bader charges", "method": {"name": "r²SCAN, with Bader's analysis of the density", "program": "our DFT code", "known_error": "In our tests on over 100 crystals, our DFT code's and VASP's mean charges of an element differed by 0.01 e in the median, and by about 0.3 e at most, in perchlorates, where our DFT code's match a calculation with all the electrons."}, "notes": ["Sites are numbered by element in the order of the structure's list, and are given only where an element's atoms differ by 0.05 e or more.", "A Bader charge is not an oxidation state: in a salt it's usually smaller, and in an alloy it also counts how the atoms share the space.", "Our own script averages the atoms' charges, and gives any maximum of the density on a bond between two like atoms of a non-metal or metalloid to those atoms.", "Electrons between the atoms, as in an electride, count as an atom's unless the density has a maximum there.", "The values leave out spin–orbit coupling.", "The remaining notes are on the crystal's structure and ground state.", "r²SCAN can give a metal moments that are too large, or that the real one lacks, and can choose the wrong order."], "caution": "The crystal's structure or ground state is in some doubt; see the notes after the results.", "structure": {"cell": {"a": 6.449, "c": 3.499}, "sites": [["Hf", "3f", 0.4058, 0, 0], ["Fe", "3g", 0.7496, 0, 0.5], ["P", "1a", 0, 0, 0], ["P", "2d", "1/3", "2/3", 0.5]], "relaxed_in": "r²SCAN", "starting_structure": "a calculated one from the Alexandria database"}, "values": {"mean_charges_e": {"Hf": 1.61, "Fe": -0.02, "P": -1.58}, "charges_of_unlike_sites_e": {"P1": -1.37, "P2": -1.69}, "mean_basin_volumes_Å3": {"Hf": 12.6, "Fe": 12.2, "P": 17.3}}, "ground_state": {"method": "r²SCAN", "program": "our DFT code", "energy_above_hull_meV_per_atom": 0, "magnetic_order": "antiferromagnetic"}, "notes_on_the_results": {"notes": ["The remaining notes are on the crystal's structure and ground state.", "A non-collinear magnetic order, of which none was calculated, is likely to be lower.", "In its magnetic order, a distortion shifts atoms by up to 0.02 Å, which is averaged out in the structure that is given."]}, "run_times": {"this_property": ["Our DFT code, r²SCAN single point with Bader charges (18 atoms, 360 k-points, spin-polarised): 83 s on 16 vCPUs (AMD EPYC)."]}}